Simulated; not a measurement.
{"material": "amorphous Al₃₉Sn₃₉Zn₂₂ oxide", "family": "amorphous oxide semiconductors", "design": {"base": "Zn", "second": "Al", "second_percent": 39, "third": "Sn", "third_percent": 39, "fourth": null, "fourth_percent": 0}, "nominal_atomic_percent": {"Al": 15.09, "O": 61.32, "Sn": 15.09, "Zn": 8.51}, "method": "One cell of this glass, which learned potentials quenched from the melt and DFT then relaxed. One cell's values scatter about the glass's. Springs kept the hot anions from pairing. So fast a quench leaves more disorder than a real glass has, and the composition may really crystallise or unmix. VASP then calculated the cells in r²SCAN+rVV10 at one k-point, without spin. A cell counts as relaxed if no force is over 0.15 eV/Å. A learned potential proposes how the ions follow a strain or a field, and directions in which it slides are pinned. That can leave one cell's modulus a fifth too high. The moduli are Voigt's averages, an upper bound. Neighbours are counted within 1.32 times the cation's usual distance to its three nearest anions, and their means are over the cations. The mean bond length averages each kind of bond's median. The formation energy is from the elements' crystals and molecules, whose runs had their own cutoff and k-meshes, with no correction. The electrons' responses are plain r²SCAN's. The spectrum is of independent electrons on a finer mesh, with the empty bands raised by HSE06's shift. Tauc's line is fitted where α is 30,000 to 200,000 per cm, and no gap is given where it ends well below the cells' lowest transitions. The index is at 633 nm, from ε∞ in a finite field, with that spectrum's dispersion.", "check_against_measurements": {"summary": "Against measurements on dense films and bulk glasses of oxides and oxynitrides, this method's mean error, and its root-mean-square error in a change, were: density 1% low and 5% (45 cases); Young's modulus 18% low and 21% (29 cases); index 1% high and 3% (34 cases); dielectric constant κ 3% low and 37% (76 cases); Tauc gap 13% low and 23% (31 cases, and 1 with no value). Over amorphous materials of all sorts, they were 1% high and 2% for 50 bond lengths, and 1% high and 13% for 53 coordination numbers. No formation energy or thermal conductivity was compared.", "properties": {"density": {"bar": "met", "least_change_taken_as_resolved": "12%"}, "Young's modulus": {"bar": "missed, with an error in a change of 21% (23% among films), against a bar of 11% and 64% for predicting no change", "least_change_taken_as_resolved": "26%"}, "refractive index": {"bar": "missed, with an error in a change of 4.1% among films, against a bar of 3.5% and 19% for predicting no change", "least_change_taken_as_resolved": "7%"}, "dielectric constant κ": {"bar": "missed, with an error in a change of 37% (45% among films), against a bar of 15% and 90% for predicting no change", "least_change_taken_as_resolved": "57%"}, "mean bond length": {"bar": "missed, with an error in a change of 2.7% among films, against a bar of 2% and 22% for predicting no change", "least_change_taken_as_resolved": "4%"}, "mean coordination number": {"bar": "missed, with an error in a change of 13% (15% among films), against a bar of 10% and 69% for predicting no change", "least_change_taken_as_resolved": "17%"}}}, "atoms_in_the_cell": {"Al": 14, "O": 59, "Sn": 15, "Zn": 8}, "density_g_per_cm3": 5.18, "youngs_modulus_gpa": 122.283, "mean_coordination": 4.919, "mean_bond_length_angstrom": 1.963, "formation_energy_ev_per_atom": -2.218, "static_dielectric_constant": 11.591, "refractive_index": 1.897, "bulk_modulus_gpa": 100.266, "shear_modulus_gpa": 47.15, "electronic_dielectric_constant": 3.48, "hse06_gap_between_levels_at_gamma_ev": 3.141, "failures": [], "structure_from_the_learned_potential": {"cubic_cell_side_angstrom": 10.528, "positions_angstrom": {"Al": [[8.542, 4.187, 4.678], [6.866, 9.919, 8.553], [9.577, 4.111, 9.905], [9.201, 9.748, 6.976], [0.539, 7.429, 3.905], [3.801, 6.066, 1.37], [5.423, 5.764, 7.042], [10.152, 1.594, 8.315], [2.88, 6.061, 4.536], [6.747, 5.433, 0.575], [4.76, 3.291, 1.913], [0.626, 7.654, 0.25], [4.586, 3.837, 5.031], [2.003, 1.771, 2.451]], "O": [[9.304, 7.675, 3.523], [4.59, 6.029, 5.431], [8.149, 9.198, 5.758], [8.051, 4.158, 0.277], [1.399, 5.986, 3.265], [9.368, 2.39, 9.613], [3.881, 6.773, 3.027], [5.127, 2.118, 5.097], [0.193, 7.529, 9.078], [5.507, 4.148, 0.5], [5.971, 1.901, 1.377], [7.769, 6.78, 10.294], [9.473, 0.164, 3.654], [0.367, 9.572, 6.488], [3.229, 4.408, 1.584], [3.244, 3.385, 9.019], [6.642, 2.76, 8.686], [1.855, 1.174, 4.147], [8.869, 0.853, 7.449], [1.256, 8.923, 3.376], [3.702, 2.09, 2.695], [7.251, 8.952, 1.903], [6.719, 0.436, 3.502], [2.861, 4.263, 4.906], [4.036, 9.46, 5.413], [1.962, 8.65, 0.746], [1.685, 7.187, 5.34], [4.407, 5.757, 8.541], [5.452, 3.991, 6.65], [8.666, 1.252, 1.388], [8.367, 8.97, 8.37], [6.862, 0.208, 10.112], [6.47, 7.933, 4.398], [5.249, 6.614, 0.614], [9.85, 8.783, 0.804], [10.192, 4.367, 5.202], [7.41, 5.457, 4.973], [1.042, 0.658, 8.954], [8.569, 3.616, 3.037], [2.654, 8.766, 8.248], [7.931, 2.598, 5.342], [1.634, 5.774, 7.51], [0.818, 4.22, 10.247], [5.514, 8.78, 8.312], [9.708, 7.056, 6.709], [10.307, 6.264, 1.1], [9.302, 5.02, 8.466], [3.723, 0.693, 8.983], [1.533, 0.718, 1.153], [2.357, 6.33, 0.26], [3.172, 1.072, 6.482], [0.658, 2.787, 7.439], [6.942, 6.522, 7.465], [4.392, 9.436, 0.334], [7.258, 6.028, 2.191], [6.084, 0.375, 7.243], [4.308, 10.046, 2.821], [5.297, 4.266, 3.405], [0.891, 3.126, 2.603]], "Sn": [[2.367, 1.922, 8.022], [7.836, 9.298, 3.852], [8.594, 7.419, 1.555], [2.458, 5.19, 9.149], [1.183, 4.825, 1.635], [3.906, 0.681, 4.43], [6.559, 2.211, 6.71], [4.152, 9.914, 7.319], [2.512, 10.161, 10.176], [8.688, 6.942, 8.504], [5.943, 6.19, 3.734], [5.804, 10.379, 1.453], [8.201, 1.754, 3.28], [7.508, 2.15, 10.485], [1.113, 7.787, 7.221]], "Zn": [[7.856, 7.19, 5.8], [5.136, 3.845, 9.141], [4.937, 7.803, 9.766], [1.169, 3.403, 4.571], [10.519, 4.78, 6.998], [2.955, 8.756, 2.509], [0.674, 10.253, 4.665], [10.181, 0.017, 1.486]]}}, "structure_relaxed_by_dft": {"cubic_cell_side_angstrom": 10.514, "positions_angstrom": {"Al": [[8.533, 4.189, 4.66], [6.846, 9.894, 8.541], [9.567, 4.098, 9.891], [9.185, 9.751, 6.965], [0.528, 7.413, 3.917], [3.777, 6.064, 1.37], [5.41, 5.77, 7.043], [10.144, 1.593, 8.295], [2.862, 6.04, 4.535], [6.74, 5.426, 0.577], [4.755, 3.285, 1.908], [0.646, 7.627, 0.258], [4.582, 3.85, 5.045], [2.0, 1.768, 2.447]], "O": [[9.284, 7.658, 3.534], [4.579, 6.0, 5.426], [8.129, 9.193, 5.756], [8.043, 4.153, 0.276], [1.392, 5.979, 3.265], [9.361, 2.38, 9.598], [3.856, 6.758, 3.03], [5.14, 2.133, 5.101], [0.197, 7.519, 9.073], [5.507, 4.135, 0.492], [5.953, 1.889, 1.372], [7.757, 6.774, 10.283], [9.46, 0.169, 3.653], [0.365, 9.56, 6.49], [3.213, 4.397, 1.557], [3.241, 3.393, 8.985], [6.65, 2.753, 8.678], [1.852, 1.181, 4.147], [8.853, 0.878, 7.412], [1.229, 8.911, 3.38], [3.699, 2.088, 2.694], [7.251, 8.946, 1.898], [6.7, 0.442, 3.505], [2.85, 4.245, 4.914], [4.052, 9.456, 5.392], [1.96, 8.647, 0.768], [1.688, 7.182, 5.339], [4.387, 5.797, 8.541], [5.441, 3.991, 6.677], [8.663, 1.25, 1.383], [8.36, 8.968, 8.359], [6.854, 0.2, 10.095], [6.442, 7.936, 4.385], [5.237, 6.601, 0.63], [9.851, 8.763, 0.808], [10.183, 4.369, 5.182], [7.391, 5.45, 4.962], [1.039, 0.644, 8.929], [8.553, 3.62, 3.017], [2.659, 8.76, 8.236], [7.932, 2.604, 5.329], [1.638, 5.769, 7.497], [0.819, 4.212, 10.237], [5.507, 8.75, 8.275], [9.702, 7.044, 6.699], [10.289, 6.247, 1.106], [9.295, 5.015, 8.458], [3.722, 0.708, 8.976], [1.545, 0.729, 1.133], [2.337, 6.342, 0.261], [3.172, 1.079, 6.463], [0.663, 2.788, 7.417], [6.94, 6.504, 7.461], [4.399, 9.413, 0.289], [7.251, 6.019, 2.191], [6.074, 0.383, 7.241], [4.301, 10.025, 2.803], [5.275, 4.265, 3.399], [0.876, 3.108, 2.614]], "Sn": [[2.367, 1.917, 8.007], [7.819, 9.294, 3.849], [8.588, 7.41, 1.559], [2.441, 5.187, 9.147], [1.163, 4.802, 1.651], [3.929, 0.694, 4.411], [6.575, 2.215, 6.708], [4.154, 9.908, 7.3], [2.525, 10.134, 10.16], [8.68, 6.936, 8.498], [5.93, 6.191, 3.72], [5.792, 10.345, 1.429], [8.192, 1.754, 3.269], [7.498, 2.144, 10.473], [1.116, 7.779, 7.22]], "Zn": [[7.851, 7.184, 5.782], [5.133, 3.829, 9.12], [4.9, 7.73, 9.703], [1.168, 3.341, 4.605], [10.498, 4.79, 6.976], [2.94, 8.73, 2.543], [0.665, 10.248, 4.668], [10.184, 0.01, 1.481]]}}, "run_times": ["melt and quench on the learned potential PET-MAD-S 1.6 (with VASP's single points, to correct its pressure), 6 runs (96 to 103 atoms): 2,092 to 3,452 s each on 16 vCPUs (AMD EPYC, Intel Xeon).", "r²SCAN+rVV10 relaxation in VASP, 6 runs (96 to 103 atoms): 645 to 1,728 s each on 16 vCPUs (AMD EPYC, Intel Xeon).", "r²SCAN response to a field in VASP, 4 runs (96 to 103 atoms): 1,987 to 2,885 s each on 16 vCPUs (AMD EPYC).", "r²SCAN+rVV10 force constants in VASP, 4 runs (96 to 103 atoms): 1,277 to 1,747 s each on 16 vCPUs (AMD EPYC, Intel Xeon).", "r²SCAN+rVV10 elastic constants in VASP, 6 runs (96 to 103 atoms): 1,712 to 3,893 s each on 16 vCPUs (AMD EPYC, Intel Xeon).", "HSE06 levels in VASP, 4 runs (96 to 103 atoms): 241 to 288 s each on 16 vCPUs (AMD EPYC, Intel Xeon).", "r²SCAN optical spectrum in VASP, 4 runs (96 to 103 atoms): 860 to 1,607 s each on 16 vCPUs (AMD EPYC, Intel Xeon)."]}